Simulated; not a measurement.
{"formula": "Tl3Cu2Br2Cl5", "space_group": "I4/mmm", "property": "electric field gradients and quadrupole couplings", "method": {"name": "r²SCAN+U+rVV10 (U = 3 eV on Cu)", "program": "dft", "known_error": "In our tests on 74 crystals, none a known magnet or with a U, 83 quadrupole couplings lay typically 10% from the measured ones, but small ones can be far off, and in four salts with nearly degenerate d orbitals Fe's Mössbauer splittings were mostly 1.6 to 3 times too large."}, "notes": ["The gradients are for atoms at rest. Vzz is the tensor's principal value of largest size. A coupling is the size of eQVzz/h, for the isotope's tabulated quadrupole moment Q (Stone, IAEA, INDC(NDS)-0833, 2021). A site's number counts its element's sites in the structure's order.", "Spin–orbit coupling is left out, which can move the gradients at and beside Tl. In our tests it moved some heavy elements' by next to nothing, and Bi's in Bi₂Se₃ by over half.", "We haven't compared a gradient at Tl1 and Tl2 with measurement, so the known error doesn't cover it.", "The gradients are those of the magnetic state, whose order, uneven filling of the orbitals or slight distortion can give a site a gradient or an asymmetry that the structure's symmetry forbids. Where it makes a site's atoms differ, the largest is given. An NQR line leaves out the hyperfine field of that order, which would split it.", "The remaining notes are on the crystal's structure and ground state.", "r²SCAN+U+rVV10 can choose the wrong magnetic order, or give one to a crystal that really has none."], "caution": "The crystal's structure or ground state is in some doubt; see the notes after the results.", "structure": {"cell": {"a": 4.878, "c": 25.089}, "sites": [["Tl", "2a", 0, 0, 0], ["Tl", "4e", 0, 0, 0.1766], ["Cu", "4e", 0, 0, 0.4054], ["Br", "4e", 0, 0, 0.3068], ["Cl", "2b", 0, 0, 0.5], ["Cl", "8g", 0, 0.5, 0.0927]], "relaxed_in": "r²SCAN+U+rVV10 (U = 3 eV on Cu)", "starting_structure": "a calculated one from the Alexandria database"}, "values": {"sites": {"Tl1": {"Vzz_1e21_V_per_m2": -0.44, "asymmetry": 0.0}, "Tl2": {"Vzz_1e21_V_per_m2": -1.3, "asymmetry": 0.0}, "Cu": {"Vzz_1e21_V_per_m2": 7.42, "asymmetry": 0.0, "Vzz_axis": "along c (along its bonds to Br and Cl)", "isotope": "63Cu", "quadrupole_coupling_size_MHz": 39.5, "highest_NQR_line_MHz": 19.7}, "Br": {"Vzz_1e21_V_per_m2": 27.5, "asymmetry": 0.0, "isotope": "79Br", "quadrupole_coupling_size_MHz": 206, "highest_NQR_line_MHz": 103}, "Cl1": {"Vzz_1e21_V_per_m2": 20.8, "asymmetry": 0.0, "isotope": "35Cl", "quadrupole_coupling_size_MHz": 41.2, "highest_NQR_line_MHz": 20.6}, "Cl2": {"Vzz_1e21_V_per_m2": 14.9, "asymmetry": 0.13, "isotope": "35Cl", "quadrupole_coupling_size_MHz": 29.4, "highest_NQR_line_MHz": 14.8}}}, "ground_state": {"method": "r²SCAN+U+rVV10", "program": "dft", "energy_above_hull_meV_per_atom": 26, "magnetic_order": "antiferromagnetic"}, "notes_on_the_results": {"notes": ["By Löwdin's projections, Cu's d orbitals hold 9.55 electrons, and dxy + dx²−y² − (dxz + dyz)/2 − dz² is +0.19, with z along the axis of Vzz. These counts move charge from anions to cations, so they compare only between sites with like neighbours, and to about 0.03 electron. A positive imbalance makes Vzz more positive, but uneven p orbitals, which aren't counted, often outweigh it.", "At Tl1, Tl2, Br, Cl1 and Cl2, a coarser mesh of k-points may change the gradient by up to a quarter, or by 0.04 × 10²¹ V/m² where it is small.", "The remaining notes are on the crystal's structure and ground state.", "The electrons with a U may settle in several states, and this is the lowest that a search found in this cell.", "The crystal comes out as a metal with its U, which suits insulators: a U favours moments, and an order of charges or orbitals that would open a gap can be missed."]}, "run_times": {"this_property": ["r²SCAN+U+rVV10 single point with electric field gradients, 2 runs (12 atoms, spin-polarised): 70 s (288 k-points) and 1.7 min (675 k-points) on 16 vCPUs (Intel Xeon).", "r²SCAN+U+rVV10 single point (12 atoms, 288 k-points, spin-polarised): 95 s on 16 vCPUs (Intel Xeon).", "Together these used 72 vCPU-minutes."]}}